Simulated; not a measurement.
{"formula": "C14H18Cl2N2O2", "space_group": "P-1", "property": "orbital make-up of the electronic states", "method": {"name": "r²SCAN+rVV10, with Löwdin's projections of the states", "program": "our DFT code", "known_error": "In our tests on 61 crystals, our DFT code and VASP agreed within 0.05 eV on a centre and 1 point on a share nine times in ten, but another choice of orbitals often changes a share by 10 to 60% of itself, and typically moves a centre by 0.1 eV, or by 0.3 for an early metal's d and 0.7 for a metal's p."}, "notes": ["Our DFT code projects the states on free atoms' orbitals, made orthogonal by Löwdin's method, and our own script averages over energy, so counts and shares are approximate.", "A shell's centre is the mean energy of the middle 80% of its filled states, over all its element's atoms, and its marks are the means around their 10% and 90% points. Its count includes its share of the bonds, so a formally empty shell has one too.", "What a shell has below the lowest energy that is counted, as in the 2s bands of N, O and F, is left out, so its count can be short.", "Energies are from the valence-band top, and states are counted down to −12 eV. A shell may have gaps between its marks, so its centre is a mean and needn't be a level. Weight in a distant band can pull a mark far out, and the centre too.", "The shares of the highest filled and the lowest empty state are means over any states that are degenerate with them. Those within 0.3 eV can differ, since a flatter band nearby can outweigh that state.", "The rest of the states lies in shells that aren't named, such as most elements' outer s, or in no orbital, as between the atoms.", "The remaining notes are on the crystal's structure and ground state.", "In a crystal of molecules, the gap in r²SCAN+rVV10 was typically 35 to 45% narrower than by G₀W₀ in our tests."], "values": {"filled_shells": {"C 2p": {"electrons_per_atom": 2.7, "centre_eV": -5.04, "lower_mark_eV": -9.4, "upper_mark_eV": -1.0}, "H 1s": {"electrons_per_atom": 0.6, "centre_eV": -6.19, "lower_mark_eV": -9.5, "upper_mark_eV": -3.0}, "O 2p": {"electrons_per_atom": 4.1, "centre_eV": -4.71, "lower_mark_eV": -8.2, "upper_mark_eV": -1.1}, "N 2p": {"electrons_per_atom": 3.9, "centre_eV": -8.24, "lower_mark_eV": -9.7, "upper_mark_eV": -4.7}, "Cl 3p": {"electrons_per_atom": 5.7, "centre_eV": -1.57, "lower_mark_eV": -2.2, "upper_mark_eV": -1.3}}, "shares_within_0.3_eV_of_the_valence_band_top_percent": {"C 2p": 77, "O 2p": 14, "Cl 3p": 4, "H 1s": 3, "N 2p": 1, "the rest": 1}, "shares_within_0.3_eV_of_the_conduction_band_bottom_percent": {"C 2p": 92, "H 1s": 2, "O 2p": 1, "the rest": 5}, "shares_of_the_highest_filled_state_percent": {"C 2p": 73, "O 2p": 15, "Cl 3p": 7, "H 1s": 3, "N 2p": 2, "the rest": 1}, "shares_of_the_lowest_empty_state_percent": {"C 2p": 92, "H 1s": 2, "O 2p": 1, "Cl 3p": 1, "the rest": 5}}, "structure": {"cell": {"a": 5.308, "b": 8.097, "c": 8.64, "alpha": 83.29, "beta": 74.42, "gamma": 87.8}, "sites": [["C", "2i", 0.0325, 0.4273, 0.4533], ["C", "2i", 0.0843, 0.8386, 0.6103], ["C", "2i", 0.1431, 0.7043, 0.5202], ["C", "2i", 0.1504, 0.1564, 0.2728], ["C", "2i", 0.2601, 0.6014, 0.9117], ["C", "2i", 0.2717, 0.4194, 0.335], ["C", "2i", 0.3318, 0.2845, 0.2451], ["H", "2i", 0.0524, 0.9433, 0.1927], ["H", "2i", 0.103, 0.6395, 1.0109], ["H", "2i", 0.1861, 0.5849, 0.8083], ["H", "2i", 0.2235, 0.9383, 0.5924], ["H", "2i", 0.2496, 0.0716, 0.0489], ["H", "2i", 0.3304, 0.7038, 0.4313], ["H", "2i", 0.3475, 0.4843, 0.9486], ["H", "2i", 0.3764, 0.9537, 0.185], ["H", "2i", 0.4124, 0.5186, 0.3106], ["O", "2i", 0.4457, 0.7337, 0.8724], ["N", "2i", 0.2115, 0.0226, 0.1704], ["Cl", "2i", 0.2842, 0.1814, 0.8077]], "relaxed_in": "r²SCAN+rVV10", "starting_structure": "a measured one from the Crystallography Open Database"}, "ground_state": {"method": "r²SCAN+rVV10", "program": "our DFT code", "energy_above_hull_meV_per_atom": 186, "magnetic_order": "none"}, "run_times": {"this_property": ["Our DFT code, r²SCAN+rVV10 single point with density of states (38 atoms, 45 k-points, 539-point k-mesh for the density of states): 94 s on 16 vCPUs (Intel Xeon)."]}}